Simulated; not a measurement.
{"formula": "Li3FeP8O24", "space_group": "C2", "property": "relaxed structure and formation energy", "method": {"name": "r²SCAN+U (U = 2.5 eV on Fe)", "program": "dft", "known_error": "On oxides and halides with a U in our tests, it missed measured formation enthalpies by 0.03 eV per atom and volumes by 1% on average. Its competing phases and elements may have used any of our builds. Put on one zero, their energies agreed within 0.13 meV per atom in nine of ten, but about one magnetic run in fifty ended in another state."}, "notes": ["The hull is built from a list of measured and predicted phases of these elements, in the same method. Most of those were relaxed by a learned potential and then loosely by DFT, which in a few left the potential's cell as it was.", "The energies of the metals with a U, and of O₂, F₂ and Cl₂, each have a shift that is fitted to measured formation enthalpies.", "The states at the Fermi level are averaged over about 0.1 eV.", "A label such as Li1 counts that element's sites, in the structure's order.", "The formation energy is relative to bcc Li, Fe's fitted energy, black P (measured enthalpies usually start from red P or else from white P, which lies higher) and O₂'s fitted energy.", "r²SCAN+U can choose the wrong magnetic order, or give one to a crystal that really has none."], "caution": "Some of these results are doubtful; see the notes after them.", "structure": {"cell": {"a": 11.722, "b": 8.241, "c": 9.899, "beta": 118.41}, "sites": [["Li", "2a", 0, 0, 0], ["Li", "4c", 0.242, 0.8132, 0.247], ["Fe", "2b", 0, 0.113, 0.5], ["P", "4c", 0.0014, 0.7962, 0.7233], ["P", "4c", 0.0168, 0.3196, 0.2315], ["P", "4c", 0.1894, 0.5684, 0.9364], ["P", "4c", 0.2037, 0.5501, 0.4549], ["O", "4c", 0.0268, 0.9409, 0.6513], ["O", "4c", 0.0371, 0.1801, 0.1527], ["O", "4c", 0.0411, 0.2902, 0.6628], ["O", "4c", 0.0501, 0.8123, 0.167], ["O", "4c", 0.0693, 0.4526, 0.894], ["O", "4c", 0.0854, 0.6726, 0.412], ["O", "4c", 0.1383, 0.7007, 0.8047], ["O", "4c", 0.1494, 0.4168, 0.3207], ["O", "4c", 0.1916, 0.1362, 0.5651], ["O", "4c", 0.2, 0.979, 0.0632], ["O", "4c", 0.2266, 0.6409, 0.0908], ["O", "4c", 0.2356, 0.4774, 0.6038]], "relaxed_in": "r²SCAN+U (U = 2.5 eV on Fe)", "before_relaxation": {"source": "a calculated one from the Alexandria database", "space_group": "C2", "cell": {"a": 11.968, "b": 8.375, "c": 10.126, "beta": 118.75}, "sites": [["Li", "2a", 0, 0, 0], ["Li", "4c", 0.2389, 0.8114, 0.2397], ["Fe", "2b", 0, 0.1071, 0.5], ["P", "4c", 0.0004, 0.795, 0.7223], ["P", "4c", 0.0136, 0.3184, 0.2314], ["P", "4c", 0.1913, 0.5692, 0.934], ["P", "4c", 0.2032, 0.5456, 0.4508], ["O", "4c", 0.0232, 0.9352, 0.6459], ["O", "4c", 0.0313, 0.182, 0.1491], ["O", "4c", 0.0392, 0.2817, 0.6615], ["O", "4c", 0.0489, 0.8184, 0.1691], ["O", "4c", 0.0707, 0.4527, 0.8873], ["O", "4c", 0.0869, 0.6687, 0.4076], ["O", "4c", 0.1363, 0.7033, 0.8041], ["O", "4c", 0.1472, 0.4112, 0.3201], ["O", "4c", 0.1925, 0.1277, 0.5693], ["O", "4c", 0.2043, 0.9824, 0.0779], ["O", "4c", 0.2254, 0.6394, 0.0847], ["O", "4c", 0.2344, 0.474, 0.5983]]}}, "values": {"formation_energy_eV_per_atom": -2.254, "energy_above_hull_meV_per_atom": 71, "band_gap_eV": 0.0, "states_at_fermi_level_per_eV_per_atom": 0.27, "unenhanced_sommerfeld_coefficient_mJ_per_K2_per_mol_of_atoms": 0.63, "density_g_per_cm3": 2.8, "volume_Å3_per_atom": 11.68, "magnetic_order": "ferromagnetic", "kind_of_order_is_decided_in_this_method": false, "net_moment_μB_per_formula_unit": 7.0, "dimensions_of_bonding": 3, "is_polar": true, "nearest_neighbours_Å": {"P–O": 1.47, "Li–O": 1.93, "Fe–O": 1.98}, "neighbours": {"Li1 and Li2": "6 O at 1.93 to 2.27 Å [LiO₆ octahedron, uneven bonds, angles 74 to 102°]", "Fe": "6 O (2 at 1.98, 2 at 2.03 and 2 at 2.06 Å) [FeO₆ octahedron, angles 83 to 94°]", "P1, P2, P3 and P4": "4 O at 1.47 to 1.62 Å", "O1": "1 P at 1.49 Å and 1 Fe at 1.98 Å (P–O–Fe 160°)", "O2, O11 and O12": "1 P at 1.47 to 1.50 Å and 1 Li at 1.93 to 2.04 Å", "O3 and O9": "1 P at 1.51 Å, 1 Fe at 2.03 to 2.06 Å and 1 Li at 2.19 to 2.27 Å", "O4 and O10": "1 P at 1.48 to 1.49 Å and 2 Li at 2.00 to 2.14 Å", "O5, O6, O7 and O8": "2 P at 1.58 to 1.62 Å (130 to 140° apart)"}, "shortest_distances_of_other_pairs_Å": {"Li–Li": 3.13, "Li–Fe": 3.31}, "lowest_mixture_of_other_formulas": [{"formula": "LiPO3", "space_group": "P2/c", "share_of_atoms": 0.417, "formation_energy_eV_per_atom": -2.547}, {"formula": "FeP3O9", "space_group": "Cc", "share_of_atoms": 0.361, "formation_energy_eV_per_atom": -2.302, "structure_is_from": "the Materials Project"}, {"formula": "P2O5", "space_group": "Pnma", "share_of_atoms": 0.194, "formation_energy_eV_per_atom": -2.224, "structure_is_from": "the Materials Project"}, {"formula": "O2", "share_of_atoms": 0.028}], "energy_above_that_mixture_meV_per_atom": 71}, "notes_on_the_results": {"notes": ["DFT reaches this structure both by itself and after a learned potential has taken the relaxation's first steps. No distortion of lower symmetry was looked for, except any that an order of spins or orbitals brings, so the crystal may be unstable against one.", "Through its 6 O, Li1 shares edges with 2 Li, and corners with 6 P. Through its 6 O, Li2 shares edges with 1 Li and 1 Fe, and corners with 6 P. Through its 6 O, Fe shares edges with 2 Li, and corners with 6 P. Through their 4 O, P1, P2 and P4 each share corners with 2 Li, 1 Fe and 2 P (P–O–P 130 to 140°). Through its 4 O, P3 shares corners with 3 Li and 2 P (P–O–P 130 to 140°).", "No other structure of this formula was found to lie lower.", "The magnetic order is undecided, since the lowest states are too close to rank with confidence.", "Occupations of the d shells' natural orbitals, out of 1 for each spin, with U = 2.5 eV on Fe: Fe, majority 0.99 × 5 and minority 0.20 × 2, 0.10, 0.09, 0.08.", "The electrons with a U may settle in several states, and this is the lowest that a search found in this cell.", "Its Fermi level lies about 0.2 eV below a gap of about 2.4 eV, with 2 holes between them for every 36 atoms.", "The crystal comes out as a metal with its U, which suits insulators: a U favours moments, and an order of charges or orbitals that would open a gap can be missed."]}, "run_times": {"relaxation_and_ground_state": ["The learned potential PET-OMat, first guess at the structure, which DFT may not use (36 atoms): 15 s on 4 vCPUs (AMD EPYC).", "r²SCAN+U single point, 23 runs: from 6 s (36 atoms, 16 k-points, spin-polarised, light settings) to 3.1 min (72 atoms, 120 k-points, spin-polarised) on 16 vCPUs, summing to 21 min.", "r²SCAN+U search for the lowest filling of the orbitals, 3 runs (36 atoms, 9 k-points, spin-polarised, light settings): 61 s to 2.2 min each on 4 vCPUs (Intel Xeon), summing to 4.6 min.", "r²SCAN+U search for the lowest filling of the orbitals (72 atoms, 4 k-points, spin-polarised, light settings): 1.7 min on 16 vCPUs (Intel Xeon).", "r²SCAN+U relaxation, 4 runs (spin-polarised): from 63 s (36 atoms, 45 k-points, 8 steps) to 18 min (72 atoms, 50 k-points, 17 steps) on 16 vCPUs (Intel Xeon), summing to 32 min.", "r²SCAN+U single point with band energies, 2 runs (36 atoms, 240 k-points, spin-polarised): 1.7 min (bands at 168 k-points) and 3.4 min (bands at 18 k-points) on 16 vCPUs.", "Together these used 16 vCPU-hours."]}}